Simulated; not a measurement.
{"formula": "SmOF", "space_group": "R-3m", "property": "relaxed structure and formation energy", "method": {"name": "r²SCAN", "program": "our DFT code", "known_error": "On compounds of trivalent lanthanides with 4f in the core in our tests, it missed measured volumes by 1.5% and five formation enthalpies by 0.1 eV per atom on average. Its competing phases and elements may have used any of our builds. Put on one zero, their energies agreed within 0.13 meV per atom in nine of ten, but about one magnetic run in fifty ended in another state."}, "notes": ["A learned potential took the relaxation's first steps, and DFT finished it. No distortion of lower symmetry was looked for, except any that an order of spins or orbitals brings, so the crystal may be unstable against one.", "The hull is built from a list of measured and predicted phases of these elements, in the same method. Most of those were relaxed by a learned potential and then loosely by DFT, which in a few left the potential's cell as it was.", "The formation energy is relative to rhombohedral Sm, O₂ molecules and F₂ molecules.", "Sm is calculated as trivalent, with its 4f electrons held in the core, so their moment and levels are left out. Its PAW file is pslibrary's, regenerated with an added f projector that was set by agreement with VASP.", "Holding 4f in the core leaves false steps in formation energy from one lanthanide to the next. In our tests against measurement, and relative to La₂O₃, the sesquioxides in plain r²SCAN are bound too weakly by 0.4 eV for each Pr, 0.25 for Nd and 0.1 for Sm, and too strongly by up to 0.1 for Tb to Er and 0.2 for Tm. Gd's and Lu's, with 4f in the valence, are 0.15 and 0.2 too weak on that scale. The steps are smaller in alloys. The energy above the hull mostly cancels these steps. A frozen 4f shell overstates the lanthanides' contraction. In our r²SCAN tests against measured cells, insulators' volumes were typically 2% too large with Pr or Nd and 1 to 2% too small with Dy to Tm, against 0.5% too large with Y, La or Lu. Sm's empty 4f level may really lie below the conduction band, and narrow the gap.", "The gap in r²SCAN is usually too narrow, unless a real 4f level lies inside it."], "caution": "Some of these results are doubtful; see the notes after them.", "structure": {"cell": {"a": 3.898, "c": 19.401}, "sites": [["Sm", "6c", 0, 0, 0.2419], ["O", "6c", 0, 0, 0.1215], ["F", "6c", 0, 0, 0.3697]], "relaxed_in": "r²SCAN", "before_relaxation": {"source": "a calculated one from the Materials Project", "space_group": "R-3m", "cell": {"a": 3.899, "c": 19.411}, "sites": [["Sm", "6c", 0, 0, 0.2418], ["O", "6c", 0, 0, 0.1217], ["F", "6c", 0, 0, 0.3699]]}}, "values": {"formation_energy_eV_per_atom": -4.158, "energy_above_hull_meV_per_atom": 0, "band_gap_eV": 5.14, "gap_is_direct": true, "least_direct_gap_eV": 5.14, "density_g_per_cm3": 7.23, "volume_Å3_per_atom": 14.18, "magnetic_order_without_4f_moments": "none", "dimensions_of_bonding": 3, "is_polar": false, "nearest_neighbours_Å": {"Sm–O": 2.33, "Sm–F": 2.48}, "neighbours": {"Sm": "4 O (3 at 2.33 and 1 at 2.34 Å) and 4 F (1 at 2.48 and 3 at 2.49 Å) [SmO₄F₄ cube]", "O": "4 Sm (3 at 2.33 and 1 at 2.34 Å)", "F": "4 Sm (1 at 2.48 and 3 at 2.49 Å)"}, "shortest_distances_of_other_pairs_Å": {"Sm–Sm": 3.69}, "lowest_mixture_of_other_formulas": [{"formula": "Sm5O4F7", "space_group": "C2", "share_of_atoms": 0.762, "formation_energy_eV_per_atom": -4.226, "structure_is_by_analogy": true}, {"formula": "Sm2O3", "space_group": "Ia-3", "share_of_atoms": 0.238, "formation_energy_eV_per_atom": -3.729, "structure_is_from": "the Materials Project"}], "energy_above_that_mixture_meV_per_atom": -50}, "measured": ["Measured on SmOF (phase not stated): density 7.17 g/cm³."], "notes_on_the_results": {"notes": ["Through its 4 O and 4 F, Sm shares edges with 12 Sm.", "Another structure of this formula, one built by analogy with a form of TmOF, in space group P2_1/c, lies 28 meV per atom above the crystal.", "Not all of this formula's structures in our list were calculated, and another may lie nearer to the crystal in energy than the one that is 28 meV per atom higher.", "The relaxed crystal is itself among the listed phases, one from the Materials Project, and the Materials Project or the COD lists a sample in its space group.", "No moments survive from a start with parallel spins.", "The band gap is direct, at a point near k = (0.34, 0.34, 0). The valence bands are as high at a point near k = (0.33, 0.33, 0.5), to within 0.01 eV. Here k is in the reciprocal axes of the conventional cell."]}, "run_times": {"relaxation_and_ground_state": ["The learned potential PET-OMat, first guess at the structure, which DFT may not use (6 atoms): 8 s on 4 vCPUs (AMD EPYC).", "Our DFT code, r²SCAN single point, 2 runs (6 atoms): 6 s (108 k-points, spin-polarised) and 6 s (500 k-points) on 4 vCPUs (AMD EPYC).", "Our DFT code, r²SCAN relaxation (6 atoms, 108 k-points, 6 steps): 9 s on 4 vCPUs (AMD EPYC).", "Our DFT code, r²SCAN single point with band energies, 2 runs (6 atoms, 108 k-points): 3 s (bands at 17 k-points) and 7 s (bands at 90 k-points) on 4 vCPUs (AMD EPYC).", "Together these used 2.6 vCPU-minutes."]}}